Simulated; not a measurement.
{"formula": "Ti2Rh2SbAs", "space_group": "Pm", "property": "elastic stiffness", "method": {"name": "r²SCAN, from the stresses under strains of about 1% with the atoms relaxed, at 0 K", "program": "dft", "known_error": "In our tests of r²SCAN on semiconductors and insulators without moments, the bulk modulus was typically 6% from the measured one (167 crystals), and the shear modulus 4%, mostly too high (57)."}, "notes": ["The constants are the independent ones, in Voigt's notation, with x along a and y in the plane of a and b.", "The first three moduli are a polycrystal's, as Hill's means of Reuss's and Voigt's bounds, and they give the sound speeds and the Debye temperature. The hydrostatic bulk modulus is a single crystal's, in the limit of zero pressure. The minimum conductivity is Cahill's estimate of what vibrations alone would carry in the same solid fully disordered, at high temperature, and isn't the crystal's.", "An elastically stable crystal can still have unstable vibrations.", "The values leave out spin–orbit coupling."], "caution": "The crystal's structure or ground state is in some doubt; see the notes after the results.", "values": {"bulk_modulus_GPa": 161, "shear_modulus_GPa": 61.1, "young_modulus_GPa": 163, "poisson_ratio": 0.33, "elastically_stable": true, "elastic_constants_GPa": {"C11": 255, "C12": 114, "C13": 114, "C22": 248, "C23": 122, "C33": 247, "C44": 63.7, "C55": 56.7, "C66": 56.3, "C15": -0.1, "C25": 10.3, "C35": -9.7, "C46": 10.1}, "density_g_per_cm3": 7.72, "hydrostatic_bulk_modulus_GPa": 161, "bulk_modulus_bounds_GPa": [161, 161], "shear_modulus_bounds_GPa": [60.2, 62.1], "universal_anisotropy_index": 0.16, "bulk_over_shear_modulus": 2.64, "young_moduli_along_x_y_z_GPa": [185, 168, 168], "linear_compressibilities_along_x_y_z_per_TPa": [2.07, 2.06, 2.07], "longitudinal_sound_speed_km_per_s": 5.61, "transverse_sound_speed_km_per_s": 2.81, "mean_sound_speed_km_per_s": 3.16, "debye_temperature_K": 359, "minimum_lattice_thermal_conductivity_W_per_m_K": 0.91}, "structure": {"cell": {"a": 10.365, "b": 4.228, "c": 10.377, "beta": 109.5}, "sites": [["Ti", "1a", 0, 0, 0], ["Ti", "1a", 0.242, 0, 0.7521], ["Ti", "1a", 0.4932, 0, 0.4865], ["Ti", "1a", 0.7484, 0, 0.2462], ["Ti", "1b", 0.1203, 0.5, 0.363], ["Ti", "1b", 0.3678, 0.5, 0.1224], ["Ti", "1b", 0.6268, 0.5, 0.8768], ["Ti", "1b", 0.8684, 0.5, 0.6208], ["Rh", "1a", 0.2417, 0, 0.9986], ["Rh", "1a", 0.4967, 0, 0.7472], ["Rh", "1a", 0.7386, 0, 0.4892], ["Rh", "1a", 0.9984, 0, 0.2416], ["Rh", "1b", 0.1186, 0.5, 0.6287], ["Rh", "1b", 0.3684, 0.5, 0.3623], ["Rh", "1b", 0.6286, 0.5, 0.1279], ["Rh", "1b", 0.8779, 0.5, 0.8781], ["Sb", "1a", 0.4963, 0, 0.9988], ["Sb", "1a", 0.7474, 0, 0.7461], ["Sb", "1a", 0.9955, 0, 0.4949], ["Sb", "1b", 0.3691, 0.5, 0.6189], ["As", "1a", 0.2455, 0, 0.2447], ["As", "1b", 0.1212, 0.5, 0.8745], ["As", "1b", 0.6196, 0.5, 0.3692], ["As", "1b", 0.8733, 0.5, 0.1222]], "relaxed_in": "r²SCAN", "starting_structure": "a calculated one from the Open Quantum Materials Database"}, "ground_state": {"method": "r²SCAN", "program": "dft", "energy_above_hull_meV_per_atom": 18, "magnetic_order": "none"}, "notes_on_the_results": {"notes": ["The remaining notes are on the crystal's structure and ground state.", "Without spin–orbit coupling, a narrow gap in r²SCAN of a compound of Sb, Te, Hg or Tl can be too wide as well as too narrow."]}, "run_times": {"this_property": ["r²SCAN relaxation in a fixed cell for the elastic constants, 8 runs (24 atoms, 120 k-points, 4 steps): 1.8 to 5.0 min each on 16 vCPUs, summing to 25 min."]}}